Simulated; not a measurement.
{"property": "hyperfine couplings of a paramagnetic defect, as ESR and ENDOR would see them", "host": "monoclinic ZrO₂", "formula": "ZrO2", "defect": "Ca on a site of Zr next to N on a site of O", "symbol": "Ca_Zr–N_O", "charge": 2, "spin_S": "1/2", "lies_on": "site 2 of O's 2 kinds (3 Zr at a mean 2.09 Å in the crystal)", "method": "Every coupling is calculated by DFT, and not measured, in the plane-wave PAW program VASP 6.6.1 (a patched build), with the tensors as in Szász, Hornos, Marsman and Gali (Phys. Rev. B 88, 075202). Each is under its method's name: the screened hybrid HSE06; DD-PBE0, an unscreened hybrid with a share of 1/ε∞ = 0.206 of exact exchange (with ε∞ from r²SCAN in our DFT code); the meta-GGA r²SCAN; or the GGA PBEsol. With less exact exchange a trapped carrier tends to spread further. The cell has 144 sites, on r²SCAN's lattice from our DFT code, with the Γ point alone, a cutoff of 400 eV and the PAW files Ca_sv_GW, N, O and Zr_sv_GW. The starting structure and the spin came from an earlier search over sites, shapes and spins, in r²SCAN and HSE06 in our DFT code. HSE06 relaxed it at that spin, aiming at forces under 0.05 eV/Å. Each method was then made self-consistent at that one structure and spin, from HSE06's orbitals. The contact term includes VASP's perturbative term for the core's polarisation at N and O, which VASP finds with a GGA's potential in every method. It leaves out the frozen core's polarisation at Ca and Zr. The calculation is scalar-relativistic, with no spin–orbit coupling, and so has no g shift and no orbital term. It has no vibrations either. Nuclear spins, moments and abundances are from EasySpin's table, after Stone (IAEA INDC(NDS)-0658 and 0650).", "lab_check": "For nuclei other than transition-metal guests' own, the method passed its check against 73 measured couplings of 45 centres: HSE06's median error in a coupling's size was 7%, with 65 within 30%. DD-PBE0's was 7%, r²SCAN's 10% and PBEsol's 19%. HSE06's median error in 16 measured quadrupole couplings' sizes was 8%, and 58 of 71 centres had the point group of their source's model. Signs weren't checked, and many of the measured values were read from abstracts or from others' tables. Another 8 measured centres have no finished calculation.", "known_error": "In tests in HSE06 on a few centres, the largest coupling of the atom with the most spin changed by up to 7% in a cell twice as large (5 centres, in SiC, AlN, Si₃N₄ and HfO₂), by up to 3% with a higher cutoff and finer grids (9 centres), and by under 1% when relaxed further (10). In the first two of those tests, weaker couplings changed by up to 11% and 6%. All of those were at the Γ point. For five more centres in smaller cells of InGaZnO₄, In₂O₃ and ZnO, three of them at a mean-value point, the higher cutoff and finer grids changed none by over 4%. In narrower gaps the spin reaches further, and the errors are larger: for Se⁺ in Si, in PBEsol, 512 sites on a mesh changed the nearest Si's coupling by about 20%, and a weaker one by over a factor of two. Each PAW file was tested on a few small radicals or free ions, against all-electron X2C in PySCF in the same functional, with the coupling's operator by our own code. Each isotope below has VASP's error in a for the worst test with s-like spin, and for the worst with pure p or d spin, whose a comes from polarisation alone, where there was such a test. Those errors are percentages of the all-electron HSE06 value, and a positive one lies on the side away from zero. With p or d spin, much of r²SCAN's and PBEsol's difference from HSE06 in a is this error in the core's treatment, so b and the atoms' spins compare the functionals more fairly. The field gradients weren't tested in that way. Quadrupole couplings of B, Zn, Ga, Ge and In may be somewhat off. Searching 61 defects again, with three times the random moves, found a lower state at 7 of their 183 stable charges (4%).", "definitions": "Couplings are for H = S·A·I, with the state's whole spin S, and include the sign of the isotope's magnetic moment. The isotropic part a is the contact term. The axial part b is half of the dipolar principal value of largest size, so an axial tensor has a + 2b along its axis and a − b across it. At g = 2, 28.0 MHz splits a line by 1 mT. Vzz is the electric field gradient's principal value of largest size, and η is |Vxx − Vyy|/|Vzz|. In the methods other than HSE06, b and Vzz are from the principal values whose axes lie nearest to HSE06's. An atom's spin is the net spin, in electrons, of all the space that is nearer to it than to any other atom, so a vacancy's is shared among its neighbours. The parts by angular momentum are those within its PAW sphere, which misses much of a diffuse orbital and can take in some of a neighbour's. Places are in Å from the defect's middle. They and the axes are in the Cartesian frame of the primitive cell below. A small v is a vacancy.", "notes": ["A small a of Zr is rough, and wasn't used in finding the point group. The couplings were calculated with VASP's fine grid doubled. "], "structure_in_HSE06": {"in_words": "One Ca lies on a 7-fold site of Zr, with 6 O at 2.17 to 2.37 Å and 1 N at 2.94 Å. One N lies between the sites, with 2 O at 1.33 to 1.37 Å, 2 Zr at 2.48 to 2.58 Å and 1 Ca at 2.94 Å. A 3-fold site of O is empty, 2.32 Å from the Ca and 2.19 Å from the N. Those two atoms are 2.94 Å apart.", "atoms_as_element_x_y_z_spin": ["Ca 0.60 1.18 0.92 0.00", "N -0.39 -1.49 0.16 0.65", "O -0.64 -0.73 1.23 0.18", "O -0.93 -2.72 0.40 0.11", "O 1.34 2.60 2.37 0.00", "O -1.35 2.06 0.39 0.00", "Zr 1.10 -1.37 -1.83 0.00", "O 1.75 2.62 -0.42 0.00", "O 2.03 -0.22 -0.30 0.01", "Zr -2.20 1.54 -1.38 0.00", "O 1.65 -0.15 2.57 0.00", "O 0.10 -0.34 -3.37 0.00", "O -0.68 -2.44 -2.18 0.01", "O 1.72 -2.82 -0.39 0.02", "Zr -2.67 -1.62 1.36 0.00", "O -0.72 2.75 -2.12 0.00", "O 1.21 -2.79 2.23 0.00", "O -2.64 -0.05 -2.71 0.00"]}, "spin_on_all_atoms_by_element": {"HSE06": {"Ca": 0.0, "N": 0.65, "O": 0.33, "Zr": 0.02}, "DD-PBE0": {"Ca": 0.0, "N": 0.64, "O": 0.34, "Zr": 0.02}, "r²SCAN": {"Ca": 0.0, "N": 0.63, "O": 0.34, "Zr": 0.02}, "PBEsol": {"Ca": 0.0, "N": 0.58, "O": 0.38, "Zr": 0.04}}, "isotopes": {"¹⁴N": {"I": "1", "γ/2π_MHz/T": 3.078, "Q_barn": 0.02044, "natural_abundance_percent": 99.632, "tests_on_radicals": {"with s-like spin": {"all_electron_a_in_HSE06_MHz": 127, "VASP's_error_percent": {"HSE06": 2, "r²SCAN": 13, "PBEsol": 5}}, "with pure p spin": {"all_electron_a_in_HSE06_MHz": 26.2, "VASP's_error_percent": {"HSE06": 6, "r²SCAN": 67, "PBEsol": 22}}, "VASP's_error_in_b_in_HSE06_percent": 3}}, "⁴³Ca": {"I": "7/2", "γ/2π_MHz/T": -2.869, "Q_barn": -0.0408, "natural_abundance_percent": 0.135, "tests_on_radicals": {"with s-like spin": {"all_electron_a_in_HSE06_MHz": -299, "VASP's_error_percent": {"HSE06": 2, "r²SCAN": 3, "PBEsol": 3}}, "VASP's_error_in_b_in_HSE06_percent": -3}}, "¹⁷O": {"I": "5/2", "γ/2π_MHz/T": -5.774, "Q_barn": -0.0256, "natural_abundance_percent": 0.038, "tests_on_radicals": {"with s-like spin": {"all_electron_a_in_HSE06_MHz": -275, "VASP's_error_percent": {"HSE06": 3, "r²SCAN": 15, "PBEsol": 6}}, "with pure p spin": {"all_electron_a_in_HSE06_MHz": -58.8, "VASP's_error_percent": {"HSE06": 5, "r²SCAN": 69, "PBEsol": 19}}, "VASP's_error_in_b_in_HSE06_percent": 2}}, "⁹¹Zr": {"I": "5/2", "γ/2π_MHz/T": -3.975, "Q_barn": -0.176, "natural_abundance_percent": 11.22, "tests_on_radicals": {"with pure d spin": {"all_electron_a_in_HSE06_MHz": 241, "VASP's_error_percent": {"HSE06": 16, "r²SCAN": 58}}, "with s-like spin": {"all_electron_a_in_HSE06_MHz": -255, "VASP's_error_percent": {"HSE06": -12, "r²SCAN": -9, "PBEsol": -10}}, "VASP's_error_in_b_in_HSE06_percent": 0}}}, "about_the_shells": "No symmetry was imposed on the runs. The approximate point group has those of the crystal's operations that keep the nearby atoms within 0.07 Å (0.2 Å in a flexible network, if its bonds match), and the main spins and their couplings within 15%, in HSE06 or on a mesh if one was run. Spins and tensors are averaged over it, since the supercell and its k-point often have less symmetry than the defect. Where they split like nuclei by more than that, the group found is too low. A shell is the nuclei of one element that lie about as far from the defect's middle and whose principal values match within about 5% of the largest, by symmetry or by chance. Its values are their mean, and its place, neighbours and axis are those of one of them. Only the defect's own atoms, those with the most spin and the most strongly coupled are given, and none that lies nearly as close to the defect's image in the next cell. The values are for one frozen structure, whose spin can be gathered on fewer atoms than ESR finds. A real centre that hops or tunnels between like distortions shows their average, and one on another of the host's sites may differ.", "approximate_point_group": "C1", "shells": [{"nucleus": "¹⁴N", "count": 1, "role": "the defect's own and the one with the most spin in HSE06", "place_Å": "-0.39 -1.49 0.16", "neighbours": "2 O at 1.33 to 1.37 Å, 2 Zr at 2.48 to 2.58 Å and 1 Ca at 2.94 Å", "spin_on_each_atom": {"HSE06": 0.65, "DD-PBE0": 0.64, "r²SCAN": 0.632, "PBEsol": 0.579}, "spin_in_its_sphere_in_HSE06": {"s": 0.022, "p": 0.473}, "isotropic_a_MHz": {"HSE06": 41.4, "DD-PBE0": 38.0, "r²SCAN": 57.0, "PBEsol": 23.4}, "core's_part_of_a_in_HSE06_MHz": -39.7, "axial_b_MHz": {"HSE06": 40.2, "DD-PBE0": 39.6, "r²SCAN": 40.1, "PBEsol": 35.0}, "principal_values_in_HSE06_MHz": [122, 1.99, 0.41], "axis_of_b_in_HSE06": "0.87 -0.30 0.40", "quadrupole_coupling_eQVzz/h_MHz": {"HSE06": 4.9, "DD-PBE0": 4.9, "r²SCAN": 4.92, "PBEsol": 4.77}, "η_in_HSE06": 0.39}, {"nucleus": "⁴³Ca", "count": 1, "role": "the defect's own", "place_Å": "0.60 1.18 0.92", "from_the_nearest_atom_with_the_most_spin_Å": 2.94, "neighbours": "6 O at 2.17 to 2.37 Å and 1 N at 2.94 Å", "spin_on_each_atom": {"HSE06": -0.001, "DD-PBE0": -0.001, "r²SCAN": -0.001, "PBEsol": 0.0}, "isotropic_a_MHz": {"HSE06": 0.49, "DD-PBE0": 0.48, "r²SCAN": 0.6, "PBEsol": 0.51}, "axial_b_MHz": {"HSE06": -0.17, "DD-PBE0": -0.17, "r²SCAN": -0.16, "PBEsol": -0.16}, "principal_values_in_HSE06_MHz": [0.67, 0.65, 0.15], "axis_of_b_in_HSE06": "0.32 0.93 0.20", "quadrupole_coupling_eQVzz/h_MHz": {"HSE06": -3.19, "DD-PBE0": -3.19, "r²SCAN": -3.26, "PBEsol": -3.11}, "η_in_HSE06": 0.57}, {"nucleus": "¹⁷O", "count": 1, "place_Å": "-0.64 -0.73 1.23", "from_the_nearest_atom_with_the_most_spin_Å": 1.33, "neighbours": "1 N at 1.33 Å, 2 Zr at 2.22 to 2.49 Å and 1 Ca at 2.30 Å", "spin_on_each_atom": {"HSE06": 0.176, "DD-PBE0": 0.178, "r²SCAN": 0.176, "PBEsol": 0.186}, "spin_in_its_sphere_in_HSE06": {"s": 0.003, "p": 0.135}, "isotropic_a_MHz": {"HSE06": -19.0, "DD-PBE0": -17.1, "r²SCAN": -28.6, "PBEsol": -7.84}, "core's_part_of_a_in_HSE06_MHz": 25.1, "axial_b_MHz": {"HSE06": -32.8, "DD-PBE0": -32.8, "r²SCAN": -32.3, "PBEsol": -32.0}, "principal_values_in_HSE06_MHz": [-84.6, 15.1, 12.4], "axis_of_b_in_HSE06": "0.84 -0.30 0.46", "quadrupole_coupling_eQVzz/h_MHz": {"HSE06": -11.8, "DD-PBE0": -11.7, "r²SCAN": -11.7, "PBEsol": -10.9}, "η_in_HSE06": 0.42}, {"nucleus": "¹⁷O", "count": 1, "place_Å": "-0.93 -2.72 0.40", "from_the_nearest_atom_with_the_most_spin_Å": 1.37, "neighbours": "1 N at 1.37 Å and 3 Zr at 2.27 to 2.39 Å", "spin_on_each_atom": {"HSE06": 0.109, "DD-PBE0": 0.111, "r²SCAN": 0.113, "PBEsol": 0.121}, "spin_in_its_sphere_in_HSE06": {"s": 0.002, "p": 0.08}, "isotropic_a_MHz": {"HSE06": -13.3, "DD-PBE0": -12.1, "r²SCAN": -20.8, "PBEsol": -5.98}, "core's_part_of_a_in_HSE06_MHz": 15.2, "axial_b_MHz": {"HSE06": -21.2, "DD-PBE0": -21.3, "r²SCAN": -21.4, "PBEsol": -21.4}, "principal_values_in_HSE06_MHz": [-55.8, 9.14, 6.7], "axis_of_b_in_HSE06": "0.85 -0.33 0.41", "quadrupole_coupling_eQVzz/h_MHz": {"HSE06": -12.2, "DD-PBE0": -12.1, "r²SCAN": -12.1, "PBEsol": -11.3}, "η_in_HSE06": 0.41}, {"nucleus": "⁹¹Zr", "count": 1, "place_Å": "0.68 -4.33 0.85", "from_the_nearest_atom_with_the_most_spin_Å": 3.12, "neighbours": "7 O at 2.04 to 2.32 Å", "spin_on_each_atom": {"HSE06": 0.009, "DD-PBE0": 0.01, "r²SCAN": 0.011, "PBEsol": 0.014}, "spin_in_its_sphere_in_HSE06": {"s": 0.002, "p": 0.001, "d": 0.005}, "isotropic_a_MHz": {"HSE06": -14.5, "DD-PBE0": -14.6, "r²SCAN": -14.6, "PBEsol": -18.2}, "axial_b_MHz": {"HSE06": -2.2, "DD-PBE0": -2.27, "r²SCAN": -2.28, "PBEsol": -2.71}, "principal_values_in_HSE06_MHz": [-18.9, -12.4, -12.2], "axis_of_b_in_HSE06": "0.71 -0.69 0.17", "quadrupole_coupling_eQVzz/h_MHz": {"HSE06": -37.3, "DD-PBE0": -37.3, "r²SCAN": -36.5, "PBEsol": -36.4}, "η_in_HSE06": 0.39}, {"nucleus": "¹⁷O", "count": 1, "place_Å": "1.72 -2.82 -0.39", "from_the_nearest_atom_with_the_most_spin_Å": 2.56, "neighbours": "4 Zr at 2.11 to 2.29 Å", "spin_on_each_atom": {"HSE06": 0.016, "DD-PBE0": 0.016, "r²SCAN": 0.018, "PBEsol": 0.019}, "spin_in_its_sphere_in_HSE06": {"s": 0.001, "p": 0.012}, "isotropic_a_MHz": {"HSE06": -8.95, "DD-PBE0": -8.87, "r²SCAN": -9.89, "PBEsol": -8.74}, "core's_part_of_a_in_HSE06_MHz": 1.96, "axial_b_MHz": {"HSE06": -2.85, "DD-PBE0": -2.88, "r²SCAN": -3.11, "PBEsol": -3.13}, "principal_values_in_HSE06_MHz": [-14.6, -6.13, -6.08], "axis_of_b_in_HSE06": "0.79 -0.51 -0.35", "quadrupole_coupling_eQVzz/h_MHz": {"HSE06": -0.92, "DD-PBE0": -0.91, "r²SCAN": -0.9, "PBEsol": -0.88}, "η_in_HSE06": 0.46}, {"nucleus": "⁹¹Zr", "count": 1, "place_Å": "-2.67 -1.62 1.36", "from_the_nearest_atom_with_the_most_spin_Å": 2.58, "neighbours": "7 O at 2.03 to 2.27 Å and 1 N at 2.58 Å", "spin_on_each_atom": {"HSE06": 0.002, "DD-PBE0": 0.002, "r²SCAN": 0.003, "PBEsol": 0.007}, "spin_in_its_sphere_in_HSE06": {"s": 0.001, "d": -0.001}, "isotropic_a_MHz": {"HSE06": -11.2, "DD-PBE0": -12.0, "r²SCAN": -10.9, "PBEsol": -15.1}, "axial_b_MHz": {"HSE06": -1.27, "DD-PBE0": -1.3, "r²SCAN": -1.26, "PBEsol": -1.45}, "principal_values_in_HSE06_MHz": [-13.8, -10.6, -9.34], "axis_of_b_in_HSE06": "0.96 0.06 0.29", "quadrupole_coupling_eQVzz/h_MHz": {"HSE06": 37.2, "DD-PBE0": 37.1, "r²SCAN": 36.2, "PBEsol": 36.3}, "η_in_HSE06": 0.72}, {"nucleus": "⁹¹Zr", "count": 1, "place_Å": "0.16 -1.27 3.52", "from_the_nearest_atom_with_the_most_spin_Å": 3.41, "neighbours": "7 O at 2.04 to 2.49 Å", "spin_on_each_atom": {"HSE06": 0.007, "DD-PBE0": 0.008, "r²SCAN": 0.009, "PBEsol": 0.011}, "spin_in_its_sphere_in_HSE06": {"s": 0.001, "p": 0.001, "d": 0.004}, "isotropic_a_MHz": {"HSE06": -6.92, "DD-PBE0": -7.03, "r²SCAN": -7.14, "PBEsol": -8.76}, "axial_b_MHz": {"HSE06": -1.47, "DD-PBE0": -1.52, "r²SCAN": -1.57, "PBEsol": -1.79}, "principal_values_in_HSE06_MHz": [-9.87, -5.52, -5.38], "axis_of_b_in_HSE06": "0.37 -0.24 0.90", "quadrupole_coupling_eQVzz/h_MHz": {"HSE06": -44.8, "DD-PBE0": -44.7, "r²SCAN": -43.9, "PBEsol": -43.5}, "η_in_HSE06": 0.53}], "agreement_between_methods": {"about": "Each is against HSE06. The overlap is 1 − Σ|s − s′|/Σ(|s| + |s′|) over all atoms, and is 1 where their spins are the same. The counts and the mean are over the shells above that have a principal value of 5 MHz or more in HSE06, and the mean is of the changes' sizes, in the principal value whose axis lies nearest to that of HSE06's largest. DD-PBE0 has nearly HSE06's share of exact exchange in this host, so their agreement is little test.", "DD-PBE0": {"overlap_of_the_atoms'_spins": 0.99, "shells_with_the_same_sign_of_a": "7 of 7", "same_strongest_shell": true, "mean_change_in_the_largest_principal_value_percent": 2}, "r²SCAN": {"overlap_of_the_atoms'_spins": 0.98, "shells_with_the_same_sign_of_a": "7 of 7", "same_strongest_shell": true, "mean_change_in_the_largest_principal_value_percent": 8}, "PBEsol": {"overlap_of_the_atoms'_spins": 0.93, "shells_with_the_same_sign_of_a": "7 of 7", "same_strongest_shell": true, "mean_change_in_the_largest_principal_value_percent": 19}}, "host_crystal": {"space_group": "P2_1/c", "primitive_cell_Å": ["5.1534 0.0000 -0.0098", "0.0000 5.2249 0.0000", "-0.8617 0.0000 5.2606"], "supercell_matrix": [[-1, -2, -1], [1, -2, 1], [-2, 1, 1]], "nearest_image_Å": 12.5}, "run_times": ["a rough start in PBEsol or PBEsol+U, an HSE06 relaxation, and the couplings in HSE06 and then in the three other methods, in VASP (144 atoms): 13,001 s on 16 vCPUs (AMD EPYC)."]}